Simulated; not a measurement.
{"formula": "Ba4In2Te2Se5", "space_group": "P4/mbm", "property": "point defect", "of": {"defect": "K on Ba's site", "site": ["Ba", "4e", 0, 0, 0.2867]}, "method": {"name": "DD-RSH-CAM supercell at one k-point, with the atoms held where r²SCAN+rVV10 left them after a search in PBEsol, and corrected for its size", "program": "VASP 6.6.1, with our DFT code for the band gap and the permittivities, and pydefect 0.10.1 for the correction", "known_error": "Four deep acceptors' levels were 0.4 to 1.2 eV deeper than measured."}, "notes": ["Only the nearest neighbours are listed, so longer bonds may be left out.", "The remaining notes are on the crystal's structure and ground state.", "The gap in r²SCAN+rVV10 is typically 20 to 30% too narrow, by our tests.", "With spin–orbit coupling a gap in r²SCAN+rVV10 is usually too narrow, so it needn't be nearer the real one than the gap without."], "caution": "Some of these results are doubtful; see the notes after them.", "structure": {"cell": {"a": 8.605, "c": 11.338}, "sites": [["Ba", "4e", 0, 0, 0.2867], ["Ba", "4g", 0.155, 0.655, 0], ["In", "4f", 0, 0.5, 0.345], ["Te", "4h", 0.1815, 0.6815, 0.5], ["Se", "2a", 0, 0, 0], ["Se", "8k", 0.3408, 0.8408, 0.1977]], "relaxed_in": "r²SCAN+rVV10", "starting_structure": "a calculated one from the Materials Project"}, "values": {"host_band_gap_eV": 3.08, "stable_charges": [0, -1], "further_charges_may_be_stable": true, "transition_levels": [{"charges": "0/-1", "above_valence_band_eV": 0.45, "below_conduction_band_eV": 2.62}]}, "ground_state": {"method": "r²SCAN+rVV10", "program": "our DFT code", "energy_above_hull_meV_per_atom": 0, "magnetic_order": "none"}, "notes_on_the_results": {"notes": ["Charges from +1 to −1 were calculated, in a supercell of 52 atoms whose images lie 12.2 Å apart. There, at one mean-value k-point, away from Γ, VASP relaxed ten defect structures with PBEsol, and then, with r²SCAN+rVV10, the best at each charge that the defect held. A relaxation stops, often at its first step in the second functional, once it is predicted to gain under 4 meV more in the first or 8 meV in the second, and that gain is counted. One that runs out of steps may have up to 50 meV left. The size correction (after Kumagai and Oba) uses a static permittivity of 13.3 to 14.2 by axis. Of two sites it is on the one that is lowest at a charge of −1, by 0.05 eV in PBEsol. Its other charges were started only there, and on another site its levels may differ.", "VASP then ran DD-RSH-CAM on two of the defect's structures and on the perfect cell, with the atoms held. Those are the states that were stable in r²SCAN or might become so, and the hybrid hasn't tested any other charge. The valence-band top is the perfect cell's highest level, moved by r²SCAN's step from its k-point to the true top, and the gap of 3.1 eV is DD-RSH-CAM's by our DFT code. These values leave out spin–orbit coupling, which narrows the ground state's gap by 0.14 eV. DD-RSH-CAM's share of exact exchange falls from 100% at short range to 16% at long range, which is the inverse of the crystal's electronic permittivity, and is half way between at 0.4 Å.", "As the Fermi level rises through the gap, the defect's charge goes from 0 to −1. (0/−1) lies 0.45 eV above the valence-band top and 2.62 eV below the conduction-band bottom. No positive state was found to be stable in the gap (but no starting structure put a second hole into the first one's distortion).", "Counting from the valence-band top, the study from r²SCAN+rVV10's energies, in HSE06's gap of 2.7 eV, has (0/−1) at 0.49 eV. That puts (0/−1) 2.18 eV below HSE06's conduction-band bottom. That study's energy at a charge of 0 isn't plain r²SCAN's, whose self-interaction tends to spread a carrier. The trapped hole's energy is taken from its orbital, as calculated in the same structure without that carrier.", "At a charge of −1, it has 5 Se at 3.34 to 3.49 Å and 4 Te at 4.00 to 4.03 Å, where Ba had 5 Se at 3.25 to 3.39 Å and 4 Te at 3.97 Å. At a charge of 0, with one unpaired electron and 65% of the atoms' spin on one Se, it has 5 Se at 3.46 to 3.49 Å and 4 Te at 3.82 to 3.99 Å, where Ba had 5 Se at 3.25 to 3.39 Å and 4 Te at 3.97 Å.", "With self-interaction taken out, the study in r²SCAN traps a hole 0.49 eV from the valence-band top, at a charge of 0. Methods can differ by half an eV or more on such a carrier, even on one structure.", "The remaining notes are on the crystal's structure and ground state.", "The ground state's band edges weren't searched for again with spin–orbit coupling, so its gap with that may be too wide."]}, "run_times": {"this_property": ["Our DFT code, r²SCAN DFPT permittivity and Born charges with their ground state (26 atoms, 36 k-points, further k-points of its own for the field's response): 73 s on 16 vCPUs (Intel Xeon).", "Our DFT code, RPA@r²SCAN dielectric matrix at one q-point with its ground state (26 atoms, 1 k-point, 3,502 empty bands, 100 eV screening cutoff): 90 s on 16 vCPUs (AMD EPYC).", "Our DFT code, DD-RSH-CAM single point (26 atoms, 18 k-points): 1.8 min on 32 vCPUs (AMD EPYC).", "Our DFT code, DD-RSH-CAM's screened stand-in single point with band energies (26 atoms, 18 k-points, bands at 3 k-points): 5.2 min on 32 vCPUs (AMD EPYC).", "Our DFT code, r²SCAN single point, 2 runs (26 atoms): 15 s (18 k-points) and 37 s (54 k-points) on 4 vCPUs (Intel Xeon 6975P-C).", "Our DFT code, r²SCAN single point with band energies, 3 runs (26 atoms, 18 k-points): from 27 s (bands at 4 k-points) to 97 s (bands at 16 k-points) on 4 vCPUs, summing to 2.8 min.", "Our DFT code, r²SCAN single point with band energies (26 atoms, 18 k-points, bands at 25 k-points): 4 s on one H100 GPU.", "Our DFT code, HSE06 single point with band energies (26 atoms, 18 k-points, bands at 3 k-points): 3.9 min on 32 vCPUs (AMD EPYC).", "Our DFT code, r²SCAN single point with band energies (26 atoms, 32 k-points, bands at 4 k-points): 33 s on 4 vCPUs (Intel Xeon 6975P-C).", "Our DFT code, r²SCAN DFPT Γ-point phonons, permittivity and Born charges with their ground state (26 atoms, 36 k-points, further k-points of its own for the field's response): 2.1 min on 16 vCPUs (AMD EPYC).", "pydefect, finite-size charge corrections, 19 runs: 2 s each on 4 vCPUs, summing to 38 s.", "Its runs, timed or not, include those on the perfect crystal, and the semilocal search for the defect's structures."]}}